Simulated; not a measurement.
{"step": "Ru(Me-amd)2(CO)2* → Ru(Me-amd)2(CO)* + CO*", "abbreviations": {"Me-amd": "N,N'-dimethylacetamidinate, C4H9N2"}, "face": "Ru(0001)", "about": "Part of a network of reactions for the thermal atomic layer deposition of Ru on itself. The slab was cut from the crystal at rev-vdW-DF2's lattice (a = 2.711, c = 4.276 Å), and is 6.4 Å thick, with its lowest 50% of atoms held. In rev-vdW-DF2's tests of this slab with Cl, CO and an adatom, a finer k-mesh than the energies' moved an energy of adsorption by up to 0.01 eV (0.5%), a wider cell (where the site was the same) by 0.01 eV (0.6%), and more held layers by 0.07 eV (3.3%), where the percentages are of those energies' mean size.", "method": "Plane-wave PAW DFT in our DFT code. rev-vdW-DF2 made the structures and vibrations, from starts that learned potentials proposed, and r²SCAN+rVV10, optB88-vdW and RPBE are single points on those structures. optB88-vdW is close kin to rev-vdW-DF2, so their agreement shows little, and RPBE has no dispersion, so it binds large fragments too weakly. A star marks what is adsorbed. Each fragment is alone in its cell on a clean face, where a film that grows is crowded and rough. Energies are electronic, with no zero-point energy unless they say so. The slab is Ru100, with its lowest 50 atoms held, in a cell of 1.59 nm² by 27.5 Å, with a dipole correction. Its k-mesh is 2×2 shifted for structures and 3×3 shifted for energies, which are extrapolated from a Gaussian smearing of 0.2 eV. Each energy had a search for lower electronic states. rev-vdW-DF2's also tested for a magnet, and the other methods have spin only where it found one. Wavenumbers are with the slab held still, so by the reduced mass the stretch of a bond to one of its atoms is too low, by up to about half where that atom is much the lighter. Reactants and products are each at their lowest found, and apart, from runs that aren't among those timed here. For a metal complex that any cycle doses, a whole silane, H2, O2, O3 and N2O, that is only among the forms in which it lands from the gas. Free molecules and solids were relaxed in rev-vdW-DF2 too, in cells and meshes of their own, and each method has one cutoff for them and the slab. Atoms count as bonded within 1.22 times the sum of their covalent radii plus 0.1 Å, and hollows of different stacking aren't told apart.", "search": "The learned potential PET-MAD began 18 scans and 40 guesses with the bonds half made, and refined the lowest, which it also tried at 24 other places. Another learned potential climbed from 32 copies of the lowest tops. A second search began from a low pose of Ru(Me-amd)2(CO)2* that DFT had relaxed. DFT tried 7 of the lowest paths, and a lower one may exist. Moves between sites and conformers are taken to be faster than the step. One calculator jumped between all these structures, which is the likely cause of any warning on its trajectory's energy.", "known_errors": ["Against 15 barriers of small molecules on Ru, Rh, Ir and NiAl, derived from measurements (three are those of functionals that match molecular beams, one of them RPBE), the mean absolute error was 0.41 eV (46% of the mean size) in rev-vdW-DF2, 0.50 (55%) in r²SCAN+rVV10, 0.35 (39%) in optB88-vdW and 0.16 (18%) in RPBE. On average rev-vdW-DF2 put the 7 from the gas 0.56 eV (77%) too low, the 5 splittings on the surface 0.29 eV (31%) too low and the 3 recombinations 0.28 eV (22%) too high. In rev-vdW-DF2, 29 differences between them of over 0.2 eV (0.87 on average) were 58% off, and 86% had the right sign. So rev-vdW-DF2 missed our pass mark (0.2 eV and 25%, with differences under 50% off and 85% right in sign). RPBE met it. Trends between faces are barely tested. No measured case had a halogen, a precursor or a large ligand, or was on Mo or a silicide.", "In all 26 whole reactions that were checked against tabulated enthalpies (of metal halides, carbonyls and RuO₄), all four methods put the way from the gaseous precursor to the film too far uphill, by a mean 1.6 to 1.9 eV a molecule (47% to 57% of the mean size). Their spread doesn't show this error, and how it's shared among the steps is unknown.", "A random 162 steps were searched again on PET-MAD alone, about three times as hard and from another seed. In rev-vdW-DF2 its top was over 0.1 eV lower (about 14% of a typical barrier) in 24, and that much higher in 11. Only 10 of the lower ones were converged saddles that lead to the products, and those were at most 0.5 eV lower.", "As a test of the program alone, VASP made r²SCAN+rVV10 single points on the same structures for 1099 steps of smaller fragments without spin. Its barriers differed from our DFT code's by a mean 0.004 eV (0.6% of their mean size), and by at most 0.03."], "outcome": "The top is a saddle that was converged on DFT's forces, with a negative curvature along its mode. DFT relaxations from its two sides gave the structures before and after it. Those could stop at 0.05 eV/Å, so either may be a shelf and no true minimum.", "top_above_the_reactants_eV": {"rev-vdW-DF2": 0.25, "r²SCAN+rVV10": 0.33, "optB88-vdW": 0.25, "RPBE": 0.36, "range": "0.11 eV, 37% of their mean size (0.08 eV without RPBE)"}, "top_above_the_free_molecule_eV": {"rev-vdW-DF2": -4.47, "r²SCAN+rVV10": -5.19, "optB88-vdW": -4.36, "RPBE": -0.43, "range": "4.76 eV, 132% of their mean size (0.83 eV without RPBE)", "signs": "agree"}, "reaction_energy_eV": {"rev-vdW-DF2": -0.34, "r²SCAN+rVV10": -0.25, "optB88-vdW": -0.28, "RPBE": -0.29, "range": "0.09 eV, 31% of their mean size (0.09 eV without RPBE)", "signs": "agree"}, "rates": {"about": "By transition-state theory, at kT/h over the highest in free energy of the top and the two sides, with no tunnelling, diffusion or count of equivalent paths. Where two fragments meet, a constant is per site, and is to be multiplied by both coverages. The adsorbate's atoms vibrate harmonically on a rigid slab, with imaginary modes and those under 50 cm⁻¹ raised to that, which understates the entropy of what is loosely bound.", "°C": [200, 300, 400], "forward": {"rev-vdW-DF2_zero_point_change_to_the_top_eV": -0.04, "rev-vdW-DF2_prefactor_over_the_top_at_300_°C_per_s": "3.2e+12", "log10_rate_constant_per_s": {"rev-vdW-DF2": [10.2, 10.6, 10.9], "r²SCAN+rVV10": [9.3, 9.9, 10.3], "optB88-vdW": [10.2, 10.6, 10.9], "RPBE": [9.1, 9.7, 10.1], "range": [1.1, 0.9, 0.8], "range_without_RPBE": [0.9, 0.7, 0.6]}}, "backward": {"rev-vdW-DF2_zero_point_change_to_the_top_eV": 0.0, "rev-vdW-DF2_prefactor_over_the_top_at_300_°C_per_s": "4.6e+12", "log10_rate_constant_per_s": {"rev-vdW-DF2": [6.3, 7.5, 8.3], "r²SCAN+rVV10": [6.4, 7.5, 8.3], "optB88-vdW": [7.0, 8.0, 8.7], "RPBE": [5.7, 6.9, 7.8], "range": [1.3, 1.1, 0.9], "range_without_RPBE": [0.7, 0.5, 0.4]}}, "from_the_gas": {"about": "Of an ideal gas that is trapped at every collision, and then either leaves or takes this step, on 15 sites a nm².", "collisions_per_site_and_s_at_10_Pa": [4500.0, 4100.0, 3700.0], "log10_chance_per_collision": {"rev-vdW-DF2": [0.0, 0.0, 0.0], "r²SCAN+rVV10": [0.0, 0.0, 0.0], "optB88-vdW": [0.0, 0.0, 0.0], "RPBE": [-7.5, -8.3, -8.9], "range": [7.5, 8.3, 8.9], "range_without_RPBE": [0.0, 0.0, 0.0]}}}, "in_rev-vdW-DF2": {"apart": {"Ru(Me-amd)2(CO)2*": "Ru to 2 Ru; N to 1 Ru (×3); H to 1 Ru; N to 2 Ru; C to 1 Ru", "Ru(Me-amd)2(CO)*": "Ru to 2 Ru; N to 1 Ru (×4); C to 1 Ru (×2)", "CO*": "C to 1 Ru"}, "along_the_path": {"before": {"eV_against_the_top_on_the_structures_mesh": 0.0, "parting_Ru1–C32_Å": 2.07, "bonded": "Ru to 3 Ru; N to 1 Ru (×4); C to 1 Ru (×2)"}, "top": {"eV_against_the_top_on_the_structures_mesh": 0.0, "parting_Ru1–C32_Å": 2.19, "bonded": "Ru to 3 Ru; N to 1 Ru (×4); C to 1 Ru (×2)"}, "after": {"eV_against_the_top_on_the_structures_mesh": -0.16, "parting_Ru1–C32_Å": 3.05, "bonded": "Ru to 3 Ru; N to 1 Ru (×4); C to 1 Ru (×2)"}}, "at_the_top": {"bonds_to_the_slab_Å": {"Ru1–Ru(s)": [2.67, 2.69, 3.03], "N6–Ru(s)": [2.1], "C7–Ru(s)": [2.19], "N12–Ru(s)": [2.08], "N21–Ru(s)": [2.18], "N27–Ru(s)": [2.1], "C32–Ru(s)": [2.03]}, "own_bonds_Å": {"Ru1–N6": 2.24, "C2–N6": 1.47, "N6–C7": 1.48, "C7–C8": 1.52, "Ru1–N12": 2.03, "C7–N12": 1.47, "N12–C13": 1.46, "Ru1–N21": 2.17, "C17–N21": 1.48, "N21–C22": 1.4, "C22–C23": 1.51, "C22–N27": 1.31, "N27–C28": 1.47, "Ru1–C32": 2.19, "C32–O33": 1.19, "Ru1–C34": 1.88, "C34–O35": 1.16}, "bader_charge_e": -0.87, "bader_charges_e": {"Ru1": 0.8, "C2": 0.32, "N6": -0.94, "C7": 0.43, "C8": 0.02, "N12": -0.95, "C13": 0.31, "C17": 0.3, "N21": -1.02, "C22": 0.96, "C23": 0.02, "N27": -1.11, "C28": 0.31, "C32": 0.71, "O33": -1.12, "C34": 0.87, "O35": -1.12}, "work_function_eV": {"clean": 5.29, "with_it": 4.24}, "d_band_centre_of_the_bonded_atoms_when_clean_eV": -1.46, "largest_move_of_a_slab_atom_Å": 0.18, "wavenumbers_cm-1": "41i 53 59 68 83 98 105 116 125 135 149 159 167 174 185 196 204 233 240 250 265 282 296 297 299 334 345 353 368 375 381 388 397 421 451 456 467 474 505 523 535 545 553 617 637 716 791 826 952 990 997 1006 1007 1056 1065 1066 1069 1077 1077 1098 1098 1104 1115 1138 1184 1263 1341 1347 1353 1361 1374 1379 1389 1390 1396 1409 1410 1415 1427 1432 1434 1439 1447 1466 1531 1730 1922 2709 2757 2858 2883 2894 2930 2933 2940 2949 2950 2984 2989 2996 3006 3007 3039 3044 3086", "structure_Å": "Ru1 0.00 0.00 2.24; C2 -2.74 1.67 3.04; H3 -3.46 0.86 2.90; H4 -2.37 1.66 4.08; H5 -3.29 2.62 2.86; N6 -1.63 1.53 2.09; C7 -0.67 2.65 2.06; C8 -0.78 3.68 3.17; H9 -0.66 3.21 4.17; H10 -0.01 4.45 3.05; H11 -1.75 4.18 3.13; N12 0.61 1.92 2.00; C13 1.76 2.51 2.67; H14 2.63 1.85 2.56; H15 1.56 2.65 3.75; H16 2.02 3.52 2.25; C17 -2.50 -1.67 2.73; H18 -3.09 -1.00 2.08; H19 -2.49 -1.18 3.72; H20 -3.03 -2.64 2.80; N21 -1.15 -1.84 2.16; C22 -0.39 -2.82 2.80; C23 -0.57 -3.04 4.28; H24 -1.01 -4.03 4.47; H25 0.41 -3.01 4.79; H26 -1.21 -2.28 4.75; N27 0.46 -3.55 2.13; C28 1.32 -4.46 2.90; H29 1.95 -3.89 3.60; H30 2.01 -4.98 2.20; H31 0.74 -5.22 3.44; C32 1.98 -0.93 2.20; O33 2.71 -1.21 3.09; C34 0.21 0.05 4.11; O35 0.41 0.09 5.26; Ru(s) -0.87 -1.29 0.07; Ru(s) 0.65 1.33 0.00; Ru(s) 1.91 -1.11 0.18; Ru(s) -2.13 1.21 0.07; Ru(s) -0.80 3.55 0.07; Ru(s) 0.58 -3.53 0.04"}}, "notes": ["Whatever has over nine atoms other than H is in a wider cell than the rest. Each energy is taken against its own cell's clean slab."], "run_times": ["a search for a fragment's poses with the learned potential PET-MAD (135 atoms): 962 s on 16 vCPUs (AMD EPYC).", "a search for a step's saddles with the learned potential PET-MAD, 2 runs (135 atoms): 1,959 to 2,378 s each on 16 vCPUs (AMD EPYC).", "rev-vdW-DF2 search for a saddle and its ends in our DFT code, with the learned potential PET-MAD choosing the steps, 3 runs (135 atoms): 1,250 to 2,617 s each on 16 vCPUs (AMD EPYC).", "rev-vdW-DF2 relaxation of a slab in our DFT code (100 atoms): 82 s on 16 vCPUs (AMD EPYC).", "rev-vdW-DF2 single point on a slab in our DFT code, with a search for lower electronic states, 3 runs (100 to 135 atoms): 43 to 1,136 s each on 16 vCPUs (AMD EPYC).", "r²SCAN+rVV10 single point on a slab in our DFT code, with a search for lower electronic states, 2 runs (100 to 135 atoms): 330 to 454 s each on 16 vCPUs (AMD EPYC).", "optB88-vdW single point on a slab in our DFT code, with a search for lower electronic states, 2 runs (100 to 135 atoms): 94 to 309 s each on 16 vCPUs (AMD EPYC, Intel Xeon).", "RPBE single point on a slab in our DFT code, with a search for lower electronic states, 2 runs (100 to 135 atoms): 73 to 131 s each on 16 vCPUs (AMD EPYC).", "searches for saddles and their ends with a learned potential, and not DFT (135 atoms): 31 s on one shared H100.", "rev-vdW-DF2 force constants of an adsorbate by finite differences in our DFT code, 6 runs (135 atoms): 1,402 to 2,704 s each on 16 vCPUs (AMD EPYC, Intel Xeon)."]}